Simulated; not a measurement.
{"formula": "Ca3Cu2Zn2Si4", "space_group": "Immm", "property": "relaxed structure and formation energy", "method": {"name": "r²SCAN", "program": "dft", "known_error": "On alloys and other crystals with few anions or none in our tests, it missed measured formation enthalpies by 0.05 eV per atom and volumes by 1.5% on average. Its competing phases and elements may have used any of our builds. Put on one zero, their energies agreed within 0.13 meV per atom in nine of ten, but about one magnetic run in fifty ended in another state."}, "notes": ["A learned potential took the relaxation's first steps, and DFT finished it. No distortion of lower symmetry was looked for, except any that an order of spins or orbitals brings, so the crystal may be unstable against one.", "The hull is built from a list of measured and predicted phases of these elements, in the same method. Most of those were relaxed by a learned potential and then loosely by DFT, which in a few left the potential's cell as it was.", "In our tests the cohesive energies of 22 transition metals missed by 0.4 eV per atom on average, and a compound carries its elements' errors in proportion.", "The states at the Fermi level are averaged over about 0.1 eV.", "A label such as Ca1 counts that element's sites, in the structure's order.", "The formation energy is relative to fcc Ca, fcc Cu, hcp Zn and diamond Si.", "Our list of phases has no other structure of this formula, so none was compared."], "structure": {"cell": {"a": 4.143, "b": 4.114, "c": 24.169}, "sites": [["Ca", "2a", 0, 0, 0], ["Ca", "4j", 0.5, 0, 0.3475], ["Cu", "4i", 0, 0, 0.2506], ["Zn", "4j", 0.5, 0, 0.0983], ["Si", "4i", 0, 0, 0.4512], ["Si", "4j", 0.5, 0, 0.198]], "relaxed_in": "r²SCAN", "before_relaxation": {"source": "a calculated one from the Open Quantum Materials Database", "space_group": "Immm", "cell": {"a": 4.132, "b": 4.141, "c": 24.397}, "sites": [["Ca", "2a", 0, 0, 0], ["Ca", "4j", 0.5, 0, 0.3476], ["Cu", "4i", 0, 0, 0.2506], ["Zn", "4j", 0.5, 0, 0.0983], ["Si", "4i", 0, 0, 0.4517], ["Si", "4j", 0.5, 0, 0.1977]]}}, "values": {"formation_energy_eV_per_atom": -0.443, "energy_above_hull_meV_per_atom": 42, "cohesive_energy_eV_per_atom": 3.68, "band_gap_eV": 0.0, "states_at_fermi_level_per_eV_per_atom": 0.36, "unenhanced_sommerfeld_coefficient_mJ_per_K2_per_mol_of_atoms": 0.85, "density_g_per_cm3": 3.95, "volume_Å3_per_atom": 18.73, "magnetic_order": "none", "dimensions_of_bonding": 3, "is_polar": false, "nearest_neighbours_Å": {"Si–Si": 2.36, "Zn–Si": 2.38, "Cu–Si": 2.4, "Ca–Si": 3.12}, "neighbours": {"Ca1": "8 Si at 3.15 Å and 4 Zn at 3.15 Å", "Ca2": "6 Si (4 at 3.12 and 2 at 3.25 Å), 4 Cu (2 at 3.13 and 2 at 3.14 Å) and 4 Zn at 3.20 Å [1 more Si at 3.61 Å]", "Cu": "4 Si (2 at 2.40 and 2 at 2.43 Å), 4 Cu at 2.92 Å and 4 Ca (2 at 3.13 and 2 at 3.14 Å)", "Zn": "3 Si (2 at 2.38 and 1 at 2.41 Å) and 6 Ca (2 at 3.15 and 4 at 3.20 Å)", "Si1": "1 Si at 2.36 Å, 2 Zn at 2.38 Å and 6 Ca (4 at 3.15 and 2 at 3.25 Å)", "Si2": "4 Cu (2 at 2.40 and 2 at 2.43 Å), 1 Zn at 2.41 Å and 4 Ca at 3.12 Å [1 more Ca at 3.61 Å]"}, "lowest_mixture_of_other_formulas": [{"formula": "CaZnSi", "space_group": "P6_3/mmc", "share_of_atoms": 0.545, "formation_energy_eV_per_atom": -0.53, "structure_is_from": "the Materials Project"}, {"formula": "CaCu2Si2", "space_group": "I4/mmm", "share_of_atoms": 0.455, "formation_energy_eV_per_atom": -0.432, "structure_is_from": "the Materials Project"}], "energy_above_that_mixture_meV_per_atom": 42}, "notes_on_the_results": {"notes": ["No lower state came from starting with parallel spins."]}, "run_times": {"relaxation_and_ground_state": ["The learned potential PET-MAD, first guess at the structure, which DFT may not use (11 atoms): 12 s on 4 vCPUs (AMD EPYC).", "r²SCAN single point, 4 runs (11 atoms): from 16 s (144 k-points, light settings) to 38 s (49 k-points, spin-polarised) on 4 vCPUs (Intel Xeon), summing to 2.0 min.", "r²SCAN single point (11 atoms, 480 k-points): 18 s on 16 vCPUs (Intel Xeon).", "r²SCAN relaxation (11 atoms, 200 k-points, 5 steps): 12 s on 16 vCPUs (Intel Xeon).", "r²SCAN single point with band energies (11 atoms, 240 k-points, bands at 186 k-points): 18 s on 16 vCPUs (Intel Xeon).", "Together these used 22 vCPU-minutes."]}}